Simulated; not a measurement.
{"conductor": "IrAl (CsCl type)", "space_group": "Pm-3m (221)", "shape": "a free-standing (110) film", "atoms_in_the_bare_cut's_repeat": "Al2Ir2", "nominal_thickness_nm_at_r²SCAN's_lattice": 0.42, "series": ["The (110) films of IrAl (CsCl type)"], "about": "The ballistic conductance counts the channels that are open along the current, with the atoms at rest. It's the most that this perfect periodic structure could pass, with ideal contacts, and isn't a resistivity: a real line conducts far less once it's longer than a mean free path, and roughness can scatter its surface's states most.", "method": "Plane-wave PAW DFT in VASP, in r²SCAN, PBEsol, RPBE and PBEsol+SOC, at 450 eV, with the datasets Al and Ir, about 15 Å of vacuum and no dipole correction. The structure is r²SCAN's, and in PBEsol and RPBE it's scaled evenly to that method's own bulk volume, without being relaxed again. PBEsol+SOC adds spin–orbit coupling to PBEsol's converged potential, without further self-consistency. The self-consistent run, which gives the work function, has a Gaussian smearing of 0.06 eV, and k-points that span 60 Å or more. In its fixed potential we took the bands and their slopes at 477 k-points in r²SCAN, on a mesh that is 2 times as fine near the Fermi level. Our own script then continued each level linearly across its cell of that mesh, found the chemical potential at 300 K, and averaged the number of open channels over the electrons' energies. The bulk's values are calculated likewise, along the same direction. The nominal thickness is that of a layer that holds the conductor's atoms at the bulk's mean volume for an atom. The excess energy is at 0 K, over as much of the bulk crystal as its atoms make. 1 fΩ m² is 10⁻¹⁵ Ω m², and one quantum is 77.5 µS.", "structure_found_by": "It's a flat cut through the crystal. It keeps r²SCAN's bulk lattice along its plane, in the shortest repeat. PBEsol relaxed all its atoms, both as cut and from a shaken start with no symmetry. The shaken one ended no lower, to within 4 meV, so r²SCAN then relaxed the other. Longer repeats and other packings weren't searched, so it needn't be the lowest form, and a real film might reconstruct or break up. r²SCAN's relaxation has 0.1 eV of smearing, and k-points that span 40 Å or more. With those it also tried a start with parallel moments and one with mixed signs. No moment of 0.1 μB stayed that lowers the cell by 3 meV, so the final runs start with no spin.", "tests": "Our sums gave free electrons' exact conductance within 1% in one, two and three dimensions, but they can miscount at a node or a small gap, usually upwards, unless the mesh there is very fine. Several metals' bulk conductances are within about 1% of those that a second code, our DFT code, gave by another method, and CoSi's and CuAl2's within 3%. A finer mesh moved most tested bulks' by at most about 1%. In seven films, of Cu, Ru, Mo, NiAl, MoP, CoSi and NbAs, a cutoff of 600 eV, 5 Å more vacuum, denser k-points or a finer mesh for the bands moved r²SCAN's conductance by at most 1.1%, its excess energy by 0.4% and its work function by 0.03 eV (0.7%). ", "lab_check": "The conductance hasn't been checked against measurements. The work functions missed our check, on 24 clean faces of ten elements, in films of 1.5 nm or more, against Derry, Kern and Worth's recommended values (as arXiv:1902.07811 quotes them). On average r²SCAN's were 0.28 eV (5.9%) off, PBEsol's 0.20 eV (4.2%) and RPBE's 0.41 eV (8.7%), mostly too low, where our mark was 5%. Their changes between faces were 38 to 43% off, against a mark of 35%, though about 89% had the right sign.", "results": {"r²SCAN": {"ballistic_conductance_along": {"[001]": {"in_quanta_of_2e2_over_h_per_nm_of_width": 5.62, "per_area_of_the_cross_section_per_fOhm_m2": 1.03, "the_bulk's_per_fOhm_m2": 0.322, "over_the_bulk's": 3.19, "quanta_with_the_chemical_potential_shifted_by_eV": {"-0.2": 6.41, "-0.1": 6.1, "+0.1": 5.39, "+0.2": 5.31}, "conductivity_over_the_bulk's_if_all_states_had_one_lifetime": 2.2}, "[1-10]": {"in_quanta_of_2e2_over_h_per_nm_of_width": 7.44, "per_area_of_the_cross_section_per_fOhm_m2": 1.36, "the_bulk's_per_fOhm_m2": 0.306, "over_the_bulk's": 4.45, "quanta_with_the_chemical_potential_shifted_by_eV": {"-0.2": 7.14, "-0.1": 7.46, "+0.1": 7.66, "+0.2": 7.21}, "conductivity_over_the_bulk's_if_all_states_had_one_lifetime": 3.53}}, "density_of_states_at_the_chemical_potential_per_eV_and_atom_of_the_conductor": 0.62, "the_bulk's_density_of_states": 0.181, "work_function_eV": 5.06, "excess_energy_eV_per_atom": 0.943, "excess_energy_per_nominal_surface_J_m2": 2.38}, "PBEsol": {"lengths_scaled_by": 0.9989, "ballistic_conductance_along": {"[001]": {"in_quanta_of_2e2_over_h_per_nm_of_width": 5.68, "per_area_of_the_cross_section_per_fOhm_m2": 1.04, "the_bulk's_per_fOhm_m2": 0.343, "over_the_bulk's": 3.04, "quanta_with_the_chemical_potential_shifted_by_eV": {"-0.2": 6.42, "-0.1": 6.19, "+0.1": 5.44, "+0.2": 5.3}, "conductivity_over_the_bulk's_if_all_states_had_one_lifetime": 2.1}, "[1-10]": {"in_quanta_of_2e2_over_h_per_nm_of_width": 7.49, "per_area_of_the_cross_section_per_fOhm_m2": 1.37, "the_bulk's_per_fOhm_m2": 0.321, "over_the_bulk's": 4.28, "quanta_with_the_chemical_potential_shifted_by_eV": {"-0.2": 7.15, "-0.1": 7.74, "+0.1": 7.47, "+0.2": 7.01}, "conductivity_over_the_bulk's_if_all_states_had_one_lifetime": 3.19}}, "density_of_states_at_the_chemical_potential_per_eV_and_atom_of_the_conductor": 0.682, "the_bulk's_density_of_states": 0.194, "work_function_eV": 5.11, "excess_energy_eV_per_atom": 0.962, "excess_energy_per_nominal_surface_J_m2": 2.44}, "RPBE": {"lengths_scaled_by": 1.0122, "ballistic_conductance_along": {"[001]": {"in_quanta_of_2e2_over_h_per_nm_of_width": 5.55, "per_area_of_the_cross_section_per_fOhm_m2": 1.0, "the_bulk's_per_fOhm_m2": 0.345, "over_the_bulk's": 2.91, "quanta_with_the_chemical_potential_shifted_by_eV": {"-0.2": 6.36, "-0.1": 6.04, "+0.1": 5.28, "+0.2": 5.07}, "conductivity_over_the_bulk's_if_all_states_had_one_lifetime": 1.99}, "[1-10]": {"in_quanta_of_2e2_over_h_per_nm_of_width": 7.37, "per_area_of_the_cross_section_per_fOhm_m2": 1.33, "the_bulk's_per_fOhm_m2": 0.321, "over_the_bulk's": 4.15, "quanta_with_the_chemical_potential_shifted_by_eV": {"-0.2": 7.03, "-0.1": 7.48, "+0.1": 7.33, "+0.2": 6.77}, "conductivity_over_the_bulk's_if_all_states_had_one_lifetime": 3.12}}, "density_of_states_at_the_chemical_potential_per_eV_and_atom_of_the_conductor": 0.692, "the_bulk's_density_of_states": 0.21, "work_function_eV": 4.89, "excess_energy_eV_per_atom": 0.799, "excess_energy_per_nominal_surface_J_m2": 1.97}, "PBEsol+SOC": {"lengths_scaled_by": 0.9989, "ballistic_conductance_along": {"[001]": {"in_quanta_of_2e2_over_h_per_nm_of_width": 5.74, "per_area_of_the_cross_section_per_fOhm_m2": 1.05, "the_bulk's_per_fOhm_m2": 0.326, "over_the_bulk's": 3.23, "quanta_with_the_chemical_potential_shifted_by_eV": {"-0.2": 5.29, "-0.1": 5.75, "+0.1": 4.94, "+0.2": 4.81}, "conductivity_over_the_bulk's_if_all_states_had_one_lifetime": 1.84}, "[1-10]": {"in_quanta_of_2e2_over_h_per_nm_of_width": 6.21, "per_area_of_the_cross_section_per_fOhm_m2": 1.14, "the_bulk's_per_fOhm_m2": 0.307, "over_the_bulk's": 3.71, "quanta_with_the_chemical_potential_shifted_by_eV": {"-0.2": 4.8, "-0.1": 6.01, "+0.1": 5.81, "+0.2": 5.64}, "conductivity_over_the_bulk's_if_all_states_had_one_lifetime": 2.48}}, "density_of_states_at_the_chemical_potential_per_eV_and_atom_of_the_conductor": 0.92, "the_bulk's_density_of_states": 0.198}}, "agreement_on_the_conductance_per_area": {"[001]": {"range_across_methods_as_percent_of_their_mean": 5, "it_is": "above the bulk's in every method"}, "[1-10]": {"range_across_methods_as_percent_of_their_mean": 18, "it_is": "above the bulk's in every method"}}, "inside_the_film": {"about": "In r²SCAN. The shares of the conductance along [001] weigh each state by its projections on the atoms' spheres, which favour d orbitals.", "layers": 2, "spacings_of_the_top_layers_in_the_bulk_and_here_A": [[2.117, 2.091]], "percent_of_the_conductance_by_layer_from_the_top": [["AlIr", 50.0], ["AlIr", 50.0]]}, "structure_in_r²SCAN": {"repeat_A": [[2.994, 0.0, 0.0], [0.0, 4.2342, 0.0]], "currents'_directions": {"[001]": [1.0, 0.0, 0.0], "[1-10]": [0.0, 1.0, 0.0]}, "atoms_A": [["Al", 1.497, 0.0, 7.479], ["Ir", 0.0, 2.117, 7.53], ["Al", 1.497, 2.117, 9.621], ["Ir", 0.0, 0.0, 9.57]]}, "run_times": ["r²SCAN relaxation of a bulk crystal, in VASP, 2 runs (2 atoms): 14 to 30 s each on 16 vCPUs (AMD EPYC, Intel Xeon).", "r²SCAN bands of a bulk crystal, in VASP (2 atoms): 259 s on 16 vCPUs (AMD EPYC).", "PBEsol relaxation of a bulk crystal, in VASP, 2 runs (2 atoms): 6 to 9 s each on 16 vCPUs (AMD EPYC, Intel Xeon).", "PBEsol bands of a bulk crystal, in VASP (2 atoms): 107 s on 16 vCPUs (AMD EPYC).", "RPBE relaxation of a bulk crystal, in VASP, 2 runs (2 atoms): 5 to 11 s each on 16 vCPUs (Intel Xeon).", "RPBE bands of a bulk crystal, in VASP (2 atoms): 81 s on 16 vCPUs (AMD EPYC).", "PBEsol bands with spin–orbit coupling of a bulk crystal, in VASP (2 atoms): 202 s on 16 vCPUs (Intel Xeon).", "PBEsol relaxation of a film, in VASP, 2 runs (4 atoms): 38 to 80 s each on 16 vCPUs (AMD EPYC).", "r²SCAN relaxation of a film, in VASP (4 atoms): 279 s on 16 vCPUs (AMD EPYC).", "r²SCAN single point of a film, in VASP, 2 runs (4 atoms): 176 to 187 s each on 16 vCPUs (AMD EPYC, Intel Xeon).", "r²SCAN bands of a film, in VASP (4 atoms): 721 s on 16 vCPUs (Intel Xeon).", "r²SCAN single point of a bulk crystal, in VASP (2 atoms): 103 s on 16 vCPUs (AMD EPYC).", "PBEsol bands of a film, in VASP (4 atoms): 234 s on 16 vCPUs (Intel Xeon).", "PBEsol single point of a bulk crystal, in VASP (2 atoms): 40 s on 16 vCPUs (AMD EPYC).", "RPBE bands of a film, in VASP (4 atoms): 228 s on 16 vCPUs (AMD EPYC).", "RPBE single point of a bulk crystal, in VASP (2 atoms): 69 s on 16 vCPUs (AMD EPYC).", "PBEsol bands with spin–orbit coupling of a film, in VASP (4 atoms): 1,005 s on 16 vCPUs (AMD EPYC)."]}